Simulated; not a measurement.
{"formula": "Sr6BiFe(BO3)6", "space_group": "R-3", "property": "lattice thermal conductivity", "of": {"temperature_K": 300}, "method": {"name": "the phonons' Boltzmann equation with three-phonon, four-phonon and isotope scattering but none by spins, and wave-like tunnelling between branches, on forces from r²SCAN+U", "program": "The DFT code, phono3py 4.13 and FourPhonon 1.3, with our own scripts for the force constants", "known_error": "In our test of r²SCAN near 300 K on 44 crystals that are bonded in three dimensions, it lay typically 13% above single crystals' measured values and 50% above polycrystals', and one in ten was off by a factor of 2. None of those was a metal or a magnet, or held hydrogen."}, "notes": ["The crystal is taken as perfectly ordered, and any mixing of its elements on one kind of site, as in a solid solution, would usually lower the conductivity, and greatly if their masses differ widely.", "The conductivity is a mean over directions, for the perfect lattice as it is at 0 K, whether or not that survives to this temperature.", "The force constants were fitted to the forces in 48 randomly displaced supercells, with Born charges found by perturbation theory with PBEsol+U, on the crystal as relaxed in that, with a U of 3.5 eV on Fe.", "The forces are those of the ferromagnetic state that was calculated, at 0 K. Heat that the spins carry is left out, and so is their scattering of phonons. That scattering would lower the lattice's part, above all where the spins are disordered. In our test at 300 K, MnF₂, MnO and MnTe, and NiO and Fe₂O₃ with a U, came out at 0.7 to 1.4 times their measured conductivities, but Cr₂O₃ at 3.4 times.", "The strongest bonds set the cubic forces' share, which says little of a loosely held atom.", "The carriers' medians are weighted by the heat that each mode carries, and that of the free path needn't be the product of the other two. These medians follow whichever modes still carry the heat, so more scattering can raise them.", "Branches are counted from the lowest at each wavevector.", "The phonons' mesh has 135 wavevectors, and a listed mode's share of the heat is that of all its equivalent wavevectors together. The modes nearest Γ also stand for the longer waves that the mesh misses, so their shares, and those of the lowest frequencies, depend on the mesh.", "Tunnelling between branches is in the conductivity, and is left out of the shares of the heat and of the medians.", "The grains' walls are taken to scatter every phonon. The values by axis within one grain have the bulk crystal's tunnelling.", "An element's sites are numbered in the order in which the structure lists them.", "The heat capacity and the diffusivity too are the vibrations' alone.", "Wavevectors q are in the reciprocal axes of the conventional cell. After ≡ comes the shortest equivalent one.", "The vibrations are calculated without spin–orbit coupling, which can shift them with such heavy atoms.", "The remaining notes are on the crystal's structure and ground state.", "In our tests on oxides, the gap in r²SCAN with a U missed measured ones by 0.5 eV on average, and was about as often too wide as too narrow.", "r²SCAN+U can choose the wrong magnetic order, or give one to a crystal that really has none."], "caution": "The crystal's structure or ground state is in some doubt; see the notes after the results.", "structure": {"cell": {"a": 12.272, "c": 9.237}, "sites": [["Sr", "18f", 0.0428, 0.4706, 0.3056], ["Bi", "3a", 0, 0, 0], ["Fe", "3b", 0, 0, 0.5], ["B", "18f", 0.0573, 0.1951, 0.2435], ["O", "18f", 0.004, 0.2613, 0.1915], ["O", "18f", 0.0349, 0.8678, 0.156], ["O", "18f", 0.0433, 0.1588, 0.3876]], "relaxed_in": "r²SCAN+U (U = 2.5 eV on Fe)", "starting_structure": "a calculated one from the Materials Cloud three-dimensional crystals database, as copied in the data set Massive Atomic Diversity"}, "values": {"conductivity_W_per_m_K": 1.4, "conductivity_by_axis_W_per_m_K": {"a": 1.3, "b": 1.3, "c": 1.6}, "isotopically_pure_conductivity_W_per_m_K": 1.4, "conductivity_in_100_nm_grains_W_per_m_K": 1.2, "conductivity_by_axis_within_one_100_nm_grain_W_per_m_K": {"a": 1.1, "b": 1.1, "c": 1.4}, "frequency_below_which_heat_is_carried_in_100_nm_grains_cm-1": {"50%": 51, "90%": 205}, "percent_of_heat_by_the_lowest_three_branches_in_100_nm_grains": 71, "lattice_thermal_diffusivity_mm2_per_s": 0.61, "isochoric_heat_capacity_MJ_per_m3_K": 2.28, "heat_carriers": {"median_free_path_nm": 15, "median_speed_km_per_s": 2.6, "median_lifetime_ps": 4.8, "percent_of_heat_capacity_that_carries_half_the_heat": 0.47}, "frequency_below_which_heat_is_carried_cm-1": {"50%": 48, "90%": 176}, "percent_of_heat_by_frequency_cm-1": {"0 to 50": 52, "50 to 100": 29, "100 to 150": 7, "150 to 200": 3, "200 to 250": 3, "250 to 300": 2, "over 300": 4}, "percent_of_heat_by_branch": {"1": 29, "2": 31, "3": 16, "4": 1, "5": 1, "6": 1, "7 to 96": 22}, "modes_that_carry_the_most_heat": [{"branch": 1, "at": "q = (1/3, 0, 0)", "equivalent_wavevectors": 6, "frequency_cm-1": 28, "speed_km_per_s": 2.6, "lifetime_ps": 12, "percent_of_heat": 8.1}, {"branch": 3, "at": "q = (1/3, 0, 0)", "equivalent_wavevectors": 6, "frequency_cm-1": 52, "speed_km_per_s": 4.5, "lifetime_ps": 3.9, "percent_of_heat": 7.6}, {"branch": 2, "at": "q = (1/3, 0, 0)", "equivalent_wavevectors": 6, "frequency_cm-1": 32, "speed_km_per_s": 3.0, "lifetime_ps": 7.8, "percent_of_heat": 6.8}, {"branch": 1, "at": "q = (0, 1/3, 1/5)", "equivalent_wavevectors": 6, "frequency_cm-1": 36, "speed_km_per_s": 2.7, "lifetime_ps": 11, "percent_of_heat": 6.4}, {"branch": 2, "at": "q = (0, 1/3, 1/5)", "equivalent_wavevectors": 6, "frequency_cm-1": 38, "speed_km_per_s": 2.7, "lifetime_ps": 11, "percent_of_heat": 6.4}, {"branch": 2, "at": "q = (1/3, 0, 1/5)", "equivalent_wavevectors": 6, "frequency_cm-1": 38, "speed_km_per_s": 2.7, "lifetime_ps": 9.2, "percent_of_heat": 5.4}, {"branch": 3, "at": "q = (0, 0, 1/5)", "equivalent_wavevectors": 2, "frequency_cm-1": 44, "speed_km_per_s": 5.6, "lifetime_ps": 5.8, "percent_of_heat": 4.0}, {"branch": 1, "at": "q = (0, 0, 1/5)", "equivalent_wavevectors": 2, "frequency_cm-1": 22, "speed_km_per_s": 2.9, "lifetime_ps": 18, "percent_of_heat": 3.4}], "heat_capacity_weighted_anharmonic_linewidth_percent_of_frequency": 4.0, "cubic_forces_at_classical_thermal_displacements_percent_of_harmonic": 14, "four_phonon_percent_of_heat_carrying_phonons_scattering": 14, "tunnelling_percent_of_conductivity": 33}, "ground_state": {"method": "r²SCAN+U", "program": "dft", "energy_above_hull_meV_per_atom": 0, "magnetic_order": "ferromagnetic", "kind_of_order_is_decided_in_this_method": false}, "notes_on_the_results": {"notes": ["The conductivity would be 12% higher without four-phonon scattering, and unchanged in the relaxation-time approximation.", "Our own correction for the longest sound waves, which phono3py's mesh samples poorly, gives 15% of the conductivity.", "Tunnelling isn't calculated again for the mean values without four-phonon scattering, with one isotope of each element and in grains, but is held at 0.45 W/(m K).", "By the fitted force constants, the lowest optical mode at Γ is 81 cm⁻¹, moving the atoms mostly perpendicular to c, with 50% of its kinetic energy on Bi, 35% on Sr and 13% on O; and the lowest mode of the waves that double the cell, at q = (0, 0, 3/2) ≡ (0, 1, 1/2), is 53 cm⁻¹, moving the atoms mostly perpendicular to c, with 37% of its kinetic energy on Bi, 35% on Sr and 25% on O (16% on O2).", "A separate calculation of its harmonic spectrum, by frozen waves, found no imaginary mode at its own wavevectors.", "The remaining notes are on the crystal's structure and ground state.", "The magnetic order is undecided, since the lowest states are too close to rank with confidence. The spins lie 7.7 Å or more apart and hardly couple, so they would be paramagnetic at all but the lowest temperatures."]}, "run_times": {"this_property": ["Drawing of randomly displaced supercells: 3 s on 4 vCPUs (Intel Xeon).", "r²SCAN+U single point, 52 runs (spin-polarised): from 15 s (96 atoms, 2 k-points) to 2.2 min (160 atoms, 2×2×2 k-mesh) on 16 vCPUs (AMD EPYC), summing to 34 min.", "PBEsol+U single point (32 atoms, 3×3×3 k-mesh, spin-polarised): 16 s on 4 vCPUs (AMD EPYC).", "PBEsol+U single point (32 atoms, 100 k-points, spin-polarised): 13 s on 16 vCPUs (AMD EPYC).", "PBEsol+U relaxation (32 atoms, 3×3×3 k-mesh, spin-polarised, 7 steps): 14 s on 16 vCPUs (AMD EPYC).", "PBEsol+U single point with band energies, 3 runs (32 atoms, 100 k-points, spin-polarised): from 18 s (bands at 19 k-points) to 30 s (bands at 52 k-points) on 16 vCPUs (AMD EPYC), summing to 74 s.", "PBEsol+U DFPT permittivity and Born charges with their ground state (32 atoms, 54 k-points, spin-polarised): 6.4 min on 16 vCPUs (AMD EPYC).", "phono3py and FourPhonon, phonon Boltzmann transport with three-phonon scattering and randomly sampled four-phonon processes, after a fit of force constants to given forces (32 atoms, 135 three-phonon q-points): 10 min on 16 vCPUs (AMD EPYC).", "Together these used 14 vCPU-hours."]}}